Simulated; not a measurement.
{"formula": "Ni2VGa", "space_group": "Fm-3m", "property": "relaxed structure and ground state", "method": {"name": "BLYP", "program": "dft", "in_general": "The crystal is relaxed with density functional theory in a plane-wave PAW code, using BLYP, a GGA functional, with spin. DFT starts from a learned potential's guess (PET-MAD or PET-OMat) where that lies near the starting structure, and from the starting structure too where the guess goes far. A few collinear magnetic orders are tried wherever a moment survives, and the relaxation keeps the starting symmetry unless such an order lowers it. All this is at 0 K, for perfectly ordered crystals, without zero-point energy, spin–orbit coupling, a Hubbard U or long-range dispersion forces."}, "structure": {"cell": {"a": 5.888}, "sites": [["Ni", "8c", 0.25, 0.25, 0.25], ["V", "4a", 0, 0, 0], ["Ga", "4b", 0.5, 0.5, 0.5]], "relaxed_in": "BLYP", "starting_structure": "a measured one from the Crystallography Open Database", "before_relaxation": {"space_group": "Fm-3m", "cell": {"a": 5.806}, "sites": [["Ni", "8c", 0.25, 0.25, 0.25], ["V", "4a", 0, 0, 0], ["Ga", "4b", 0.5, 0.5, 0.5]]}}, "values": {"volume_Å3_per_atom": 12.76, "density_g_per_cm3": 7.75, "formation_energy_eV_per_atom": -0.208, "band_gap_eV": 0.0, "magnetic_order": "none"}, "measured": ["Measured at an unlisted temperature: a = 5.806 Å (Dopovidi Akademii Nauk Ukrains'koi RSR, page 1329, 1962; COD 1522462). The relaxed volume is 4.3% larger."], "notes_on_the_results": {"notes": ["Relaxed Ni₂VGa: space group Fm-3m, 4 atoms in the primitive cell, 12.76 Å³ per atom, 7.75 g/cm³", "Neighbours: Ni has 4 V at 2.55 Å, 4 Ga at 2.55 Å and 6 Ni at 2.94 Å. V has 8 Ni at 2.55 Å and 6 Ga at 2.94 Å. Ga has 8 Ni at 2.55 Å and 6 V at 2.94 Å.", "Formation energy: −0.208 eV per atom, from ferromagnetic fcc Ni (space group Fm-3m), bcc V (space group Im-3m) and α-Ga (space group Cmce).", "Magnetism: no moments. No lower state came from starting with parallel or opposed spins.", "Band gap (BLYP): none, so it is a metal. The density of states at the Fermi level, averaged over about 0.1 eV, is 0.84 per eV per atom."]}, "run_times": {"this_calculation": ["BLYP single point, 13 runs: from 5 s (4 atoms, 6×6×6 k-mesh, spin-polarised) to 17 s (8 atoms, 432 k-points, spin-polarised, light settings) on 4 vCPUs (Intel Xeon), summing to 1.9 min.", "BLYP relaxation, 2 runs (4 atoms): 9 s (9×9×9 k-mesh, 5 steps) and 14 s (16×16×16 k-mesh, 4 steps) on 4 vCPUs (Intel Xeon).", "BLYP single point with band energies (4 atoms, 1,024 k-points, bands at 145 k-points): 7 s on 4 vCPUs (Intel Xeon).", "Together these used 9.7 vCPU-minutes."]}}